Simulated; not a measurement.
{"formula": "Mg4MnAu5", "space_group": "P4/mmm", "property": "Bader charges", "method": {"name": "r²SCAN, with Bader's analysis of the density", "program": "our DFT code", "known_error": "In our tests on over 100 crystals, our DFT code's and VASP's mean charges of an element differed by 0.01 e in the median, and by about 0.3 e at most, in perchlorates, where our DFT code's match a calculation with all the electrons."}, "notes": ["Sites are numbered by element in the order of the structure's list, and are given only where an element's atoms differ by 0.05 e or more.", "A Bader charge is not an oxidation state: in a salt it's usually smaller, and in an alloy it also counts how the atoms share the space.", "Our own script averages the atoms' charges, and gives any maximum of the density on a bond between two like atoms of a non-metal or metalloid to those atoms.", "Electrons between the atoms, as in an electride, count as an atom's unless the density has a maximum there.", "The values leave out spin–orbit coupling.", "The remaining notes are on the crystal's structure and ground state.", "r²SCAN can give a metal moments that are too large, or that the real one lacks, and can choose the wrong order."], "values": {"mean_charges_e": {"Mg": 1.62, "Mn": 0.97, "Au": -1.49}, "charges_of_unlike_sites_e": {"Au1": -1.63, "Au2": -1.31, "Au3": -1.61}, "mean_basin_volumes_Å3": {"Mg": 5.7, "Mn": 11.5, "Au": 27.8}}, "structure": {"cell": {"a": 3.255, "c": 16.331}, "sites": [["Mg", "2g", 0, 0, 0.1967], ["Mg", "2g", 0, 0, 0.3995], ["Mn", "1a", 0, 0, 0], ["Au", "1d", 0.5, 0.5, 0.5], ["Au", "2h", 0.5, 0.5, 0.0958], ["Au", "2h", 0.5, 0.5, 0.2984]], "relaxed_in": "r²SCAN", "starting_structure": "a calculated one from the Alexandria database"}, "ground_state": {"method": "r²SCAN", "program": "our DFT code", "energy_above_hull_meV_per_atom": 8, "magnetic_order": "antiferromagnetic"}, "run_times": {"this_property": ["Our DFT code, r²SCAN single point with Bader charges (20 atoms, 242 k-points, spin-polarised): 47 s on 16 vCPUs (AMD EPYC)."]}}